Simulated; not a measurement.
{"formula": "Rb2Pd2NpSe4", "space_group": "C2/m", "property": "relaxed structure and formation energy", "method": {"name": "r²SCAN+rVV10", "program": "dft", "known_error": "On compounds of Pa to Cm in our tests, with or without rVV10, it missed over 50 measured formation enthalpies by 0.07 to 0.08 eV per atom and 147 volumes by 2.2% on average."}, "notes": ["A learned potential took the relaxation's first steps, and DFT finished it. No distortion of lower symmetry was looked for, except any that an order of spins or orbitals brings, so the crystal may be unstable against one.", "The values with spin–orbit coupling rest on a further run, with no atom moved and the spins started along c. All the others leave it out. With Pa to Cm we haven't tested the coupling's effect on the formation energy against measurement, and it can differ much between functionals and between programs.", "The hull is built from a list of measured and predicted phases of these elements, in the same method. Most of those were relaxed by a learned potential and then loosely by DFT, which in a few left the potential's cell as it was.", "In our tests the cohesive energies of 22 transition metals missed by 0.4 eV per atom on average, and a compound carries its elements' errors in proportion.", "In our tests the cohesive energies of Th to Cm missed by up to 1 eV per atom.", "The states at the Fermi level are averaged over about 0.1 eV.", "A label such as Se1 counts that element's sites, in the structure's order.", "The formation energy is relative to bcc Rb, fcc Pd (ferromagnetic in r²SCAN+rVV10, unlike the real metal; the moments lower that metal by about 10 meV per Pd atom), α-Np and trigonal Se.", "Our list of phases has no other structure of this formula, so none was compared.", "A partly filled 5f shell has several states in r²SCAN, and a calculation can end in one that is up to 0.1 eV per atom above the lowest, with another gap and another ranking of the magnetic orders. In our tests, r²SCAN's volumes for metals with moments on uranium, plutonium or americium ran from 6% too small to 15% too large.", "The moments on neptunium are the spins alone, without the orbital moment, which opposes the spin and is usually as large or larger. The real moments on neptunium, and their order, may be quite different, and in many such metals they vanish.", "Neptunium has no stable isotope, so this crystal is radioactive.", "DFT can miss strong correlation in the 5f bands of neptunium, so the real states at the Fermi level may be quite different.", "r²SCAN+rVV10 can give a metal moments that are too large, or that the real one lacks, and can choose the wrong order."], "caution": "Some of these results are doubtful; see the notes after them.", "structure": {"cell": {"a": 15.18, "b": 4.188, "c": 7.992, "beta": 108.89}, "sites": [["Rb", "4i", 0.1327, 0, 0.5693], ["Pd", "4i", 0.3107, 0, -0.0052], ["Np", "2a", 0, 0, 0], ["Se", "4i", 0.1955, 0, 0.175], ["Se", "4i", 0.4856, 0, 0.233]], "relaxed_in": "r²SCAN+rVV10", "before_relaxation": {"source": "a calculated one from the Alexandria database", "space_group": "C2/m", "cell": {"a": 15.205, "b": 4.186, "c": 8.144, "beta": 108.81}, "sites": [["Rb", "4i", 0.1348, 0, 0.5734], ["Pd", "4i", 0.3158, 0, 0.0047], ["Np", "2a", 0, 0, 0], ["Se", "4i", 0.1912, 0, 0.1746], ["Se", "4i", 0.4865, 0, 0.2268]]}}, "values": {"formation_energy_eV_per_atom": -1.134, "energy_above_hull_meV_per_atom": 70, "cohesive_energy_eV_per_atom": 4.05, "band_gap_eV": 0.0, "states_at_fermi_level_per_eV_per_atom": 0.41, "unenhanced_sommerfeld_coefficient_mJ_per_K2_per_mol_of_atoms": 0.97, "density_g_per_cm3": 6.47, "volume_Å3_per_atom": 26.71, "magnetic_order": "antiferromagnetic", "kind_of_order_is_decided_in_this_method": false, "net_moment_μB_per_formula_unit": 0.0, "formation_energy_with_spin_orbit_eV_per_atom": -1.125, "band_gap_with_spin_orbit_eV": 0.0, "states_at_fermi_level_with_spin_orbit_per_eV_per_atom": 0.41, "dimensions_of_bonding": 3, "is_polar": false, "nearest_neighbours_Å": {"Pd–Se": 2.48, "Np–Se": 2.84, "Rb–Se": 3.45}, "neighbours": {"Rb": "7 Se at 3.45 to 3.58 Å", "Pd": "4 Se (2 at 2.48, 1 at 2.60 and 1 at 2.72 Å) and 2 Pd at 2.81 Å [PdSe₄ tetrahedron, angles 104 to 115°]", "Np": "6 Se (2 at 2.84 and 4 at 2.86 Å) [NpSe₆ octahedron, angles 86 to 94°]", "Se1": "3 Pd (2 at 2.48 and 1 at 2.60 Å), 1 Np at 2.84 Å and 3 Rb (2 at 3.45 and 1 at 3.58 Å)", "Se2": "1 Pd at 2.72 Å, 2 Np at 2.86 Å and 4 Rb (2 at 3.46 and 2 at 3.57 Å)"}, "shortest_distances_of_other_pairs_Å": {"Pd–Np": 3.54, "Rb–Pd": 3.59, "Rb–Rb": 3.82}, "lowest_mixture_of_other_formulas": [{"formula": "Rb2Pd3Se4", "space_group": "Fddd", "share_of_atoms": 0.5, "formation_energy_eV_per_atom": -0.813, "structure_is_from": "the Materials Project"}, {"formula": "RbNpSe2", "space_group": "R-3m", "share_of_atoms": 0.444, "formation_energy_eV_per_atom": -1.794, "structure_is_from": "Alexandria"}, {"formula": "Pd", "share_of_atoms": 0.056}], "energy_above_that_mixture_meV_per_atom": 70}, "notes_on_the_results": {"notes": ["Through its 4 Se, Pd shares edges with 2 Pd and 2 Np, and corners with 2 Pd (Pd–Se–Pd 115°) and 1 Np. Through its 6 Se, Np shares edges with 4 Pd and 2 Np, and corners with 2 Pd. That count leaves out Rb.", "The magnetic order is undecided, since the lowest states are too close to rank with confidence."]}, "run_times": {"relaxation_and_ground_state": ["The learned potential PET-OMat, first guess at the structure, which DFT may not use (9 atoms): 7 s on 4 vCPUs (AMD EPYC).", "r²SCAN+rVV10 single point (9 atoms, 36 k-points, spin-polarised): 2.1 min on 4 vCPUs (Intel Xeon).", "r²SCAN+rVV10 single point, 14 runs (spin-polarised): from 55 s (9 atoms, 144 k-points, light settings) to 5.7 min (18 atoms, 225 k-points) on 16 vCPUs, summing to 35 min.", "r²SCAN+rVV10 relaxation, 4 runs (spin-polarised): from 5.8 min (9 atoms, 160 k-points, 7 steps) to 13 min (18 atoms, 225 k-points, 6 steps) on 16 vCPUs (Intel Xeon), summing to 38 min.", "r²SCAN+rVV10 single point with band energies (18 atoms, 225 k-points, bands at 168 k-points, spin-polarised): 8.9 min on 16 vCPUs (Intel Xeon).", "r²SCAN+rVV10 single point with density of states (18 atoms, 48 k-points, 384-point k-mesh for the density of states, spin-polarised): 3.3 min on 16 vCPUs (Intel Xeon).", "r²SCAN+rVV10+SOC single point with density of states (18 atoms, 48 k-points, 384-point k-mesh for the density of states): 50 min on 16 vCPUs (Intel Xeon).", "Together these used 36 vCPU-hours."]}}